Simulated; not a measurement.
{"formula": "AsN4S4F5", "space_group": "P2_1/m", "property": "spin–orbit splittings at the band edges", "method": {"name": "r²SCAN with spin–orbit coupling", "program": "dft", "known_error": "In our tests on 11 semiconductors with no atom heavier than tellurium, r²SCAN's split-off energies were typically 5% under the measured ones (in Carrier and Wei, arXiv:cond-mat/0403409), while its gaps are usually too narrow, and its spin splittings have had only one test against measurement (Sakano et al., arXiv:1205.3005)."}, "notes": ["The bands, and so the gap, were made self-consistent with spin–orbit coupling, with no atom moved.", "The crystal has an inversion, which with time reversal keeps every level twofold, so no band's spins are split.", "Coordinates of k are in the reciprocal axes of the conventional cell."], "caution": "The crystal's structure or ground state is in some doubt; see the notes after the results.", "values": {"r²SCAN_gap_without_the_coupling_eV": 1.62, "r²SCAN_gap_with_the_coupling_eV": 1.62, "valence_top_at": "Γ", "conduction_bottom_at": "zone-boundary point k = (0.5, 0, 0)", "valence_spin_splitting_meV": 0, "valence_spin_splitting_coefficient_α_eV_Å": 0, "conduction_spin_splitting_meV": 0, "conduction_spin_splitting_coefficient_α_eV_Å": 0}, "structure": {"cell": {"a": 5.467, "b": 10.859, "c": 7.643, "beta": 108.75}, "sites": [["As", "2e", 0.139, 0.25, 0.1449], ["N", "2e", 0.284, 0.25, 0.945], ["N", "2e", 0.7216, 0.25, 0.622], ["N", "4f", 0.087, 0.0733, 0.6967], ["S", "4f", 0.1954, 0.6138, 0.4037], ["S", "4f", 0.3421, 0.1205, 0.8487], ["F", "2e", 0.0182, 0.25, 0.3283], ["F", "4f", 0.0819, 0.6365, 0.9684], ["F", "4f", 0.3601, 0.1351, 0.2519]], "relaxed_in": "r²SCAN+rVV10", "starting_structure": "a measured one from the Crystallography Open Database"}, "ground_state": {"method": "r²SCAN+rVV10", "program": "dft", "energy_above_hull_meV_per_atom": 271, "magnetic_order": "none"}, "notes_on_the_results": {"notes": ["Without the coupling, neither edge is a threefold level that lies clear of the other bands, so no split-off energy is given.", "The remaining notes are on the crystal's structure and ground state.", "In our tests on crystals of molecules, so narrow a gap in r²SCAN+rVV10 was typically 25 to 40% narrower than HSE06's, which may itself be too narrow."]}, "run_times": {"this_property": ["r²SCAN single point (28 atoms, 24 k-points): 17 s on 4 vCPUs (Intel Xeon).", "r²SCAN single point (28 atoms, 108 k-points): 14 s on 16 vCPUs (Intel Xeon).", "r²SCAN single point with band energies, 4 runs (28 atoms, 24 k-points): from 11 s (bands at 10 k-points) to 22 s (bands at 86 k-points) on 16 vCPUs (Intel Xeon), summing to 59 s.", "r²SCAN+SOC single point with band energies (28 atoms, 24 k-points, with a search for the band edges over many further k-points): 26 s on 16 vCPUs (Intel Xeon).", "Together these used 28 vCPU-minutes."]}}